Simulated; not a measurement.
{"formula": "Ag3Sn2Si3P6", "space_group": "I-43m", "property": "point defect", "of": {"defect": "interstitial H"}, "method": {"name": "HSE06 supercell at one k-point, with the atoms held where r²SCAN left them after a search in PBEsol, and corrected for its size", "program": "VASP 6.6.1, with our DFT code for the band gap and the permittivities, our DFT code for the step to the valence-band top, and pydefect 0.10.1 for the correction", "known_error": "Hydrogen's levels were 0.09 eV from measured ones on average in eight semiconductors. Any check of this hybrid's levels against measurement, here or in the notes, used r²SCAN's step from the supercell's highest filled level to the valence-band top. None was repeated with the hybrid's own step, which is used here. That step is calculated in our DFT code, and is taken to be the same in VASP."}, "notes": ["Charges from +1 to −1 were calculated, in a supercell of 56 atoms whose images lie 10.4 Å apart. There, at one mean-value k-point, away from Γ, VASP relaxed 13 defect structures with PBEsol, and then, with r²SCAN, the best at each charge that the defect held. A relaxation stops, often at its first step in the second functional, once it is predicted to gain under 4 meV more in the first or 8 meV in the second, and that gain is counted. One that runs out of steps may have up to 50 meV left. The size correction (after Kumagai and Oba) uses a static permittivity of 19.6, from our DFT code's perturbation theory with r²SCAN. That functional gives this crystal a direct gap of only 0.40 eV, so the permittivity is a rough one, from a coarse k-mesh that avoids the points of high symmetry.", "Only its likeliest places were calculated, so a lower one may have been missed. Only the nearest neighbours are listed, so longer bonds may be left out.", "A shallow level's depth isn't the hybrid's own, since the model takes its mass and permittivity from the study in r²SCAN."], "caution": "The crystal's structure or ground state is in some doubt; see the notes after the results.", "values": {"host_band_gap_eV": 0.51, "stable_charges": [0, -1], "transition_levels": [{"charges": "0/-1", "above_valence_band_eV": 0.02, "below_conduction_band_eV": 0.49, "kind": "shallow acceptor"}]}, "structure": {"cell": {"a": 10.407}, "sites": [["Ag", "12e", 0.1966, 0, 0], ["Sn", "8c", 0.2053, 0.2053, 0.2053], ["Si", "12d", 0.25, 0.5, 0], ["P", "24g", 0.1257, 0.1257, 0.6266]], "relaxed_in": "r²SCAN", "starting_structure": "a measured one from the Crystallography Open Database"}, "ground_state": {"method": "r²SCAN", "program": "our DFT code", "energy_above_hull_meV_per_atom": 0, "magnetic_order": "none"}, "notes_on_the_results": {"notes": ["VASP then ran HSE06 on three of the defect's structures and on the perfect cell, with the atoms held. Those are the states that were stable in r²SCAN or might become so, and the hybrid hasn't tested any other charge. The valence-band top is the perfect cell's highest level, moved by HSE06's own step from its k-point to the true top, and the gap of 0.5 eV is HSE06's by our DFT code. These values leave out spin–orbit coupling, which hardly changes the ground state's gap. The step from the perfect cell's highest filled level to the valence-band top is 0.09 eV, by two HSE06 runs in our DFT code on r²SCAN's structures: the perfect supercell at its one k-point, and the crystal's own cell on a k-mesh. Having only one k-point shifts that level, usually downwards through the exact exchange, and counting the step from it cancels that error.", "As the Fermi level rises through the gap, the defect's charge goes from 0 to −1. (0/−1) is shallow: no deeper state of its hole was found, and a hydrogen-like model with a calculated band mass of 0.67 free-electron masses binds it by roughly 0.024 eV. No positive state was found to be stable in the gap (though +1 misses by under 0.01 eV).", "Counting from the valence-band top, the study from r²SCAN's energies, in the same gap, has (+1/−1) at 0.10 eV.", "At a charge of −1, it has 1 Si at 1.60 Å.", "The remaining notes are on the crystal's structure and ground state.", "In r²SCAN, a gap as narrow as this crystal's is often half the real one, or less."]}, "run_times": {"this_property": ["Our DFT code, r²SCAN single point (28 atoms, 3×3×3 k-mesh): 10 s on 4 vCPUs (Intel Xeon 6975P-C).", "Our DFT code, HSE06 single point with band energies (28 atoms, 3×3×3 k-mesh, bands at 2 k-points): 2.4 min on 16 vCPUs (AMD EPYC).", "Our DFT code, r²SCAN single point with band energies (28 atoms, 32 k-points, bands at 4 k-points): 20 s on 4 vCPUs (AMD EPYC 9R45).", "Our DFT code, r²SCAN DFPT permittivity and Born charges with their ground state (28 atoms, 3×3×3 k-mesh): 5.4 min on 16 vCPUs (AMD EPYC).", "Our DFT code, r²SCAN DFPT Γ-point phonons with their ground state (28 atoms, 3×3×3 k-mesh): 3.0 min on one H100 GPU.", "pydefect, finite-size charge corrections, 15 runs: 2 to 3 s each on 4 vCPUs (AMD EPYC), summing to 40 s.", "Our DFT code, HSE06 single point of the perfect supercell for the step to the valence-band top (56 atoms, 1 k-point): 21 s on 16 vCPUs (Intel Xeon).", "Our DFT code, HSE06 single point with band edges for the step to the valence-band top (28 atoms, 64 k-points): 83 s on 16 vCPUs (Intel Xeon).", "Its runs, timed or not, include those on the perfect crystal, and the semilocal search for the defect's structures."]}}